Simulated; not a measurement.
{"reaction": "[Pt(H₂O)₄]²⁺ + C₃H₄N₂ ⇌ [Pt(C₃H₄N₂)(H₂O)₃]²⁺ + H₂O", "what": "Binding of C₃H₄N₂, to give Pt(II) with 1 × pyrazole, at a net charge of +2", "ligand": {"name": "pyrazole", "as_a_neutral_molecule": "C₃H₄N₂", "SMILES_without_its_movable_protons,_and_with_its_donors_numbered": "c1cc[n-:1][n:2]1"}, "about": "An equilibrium in water at 25 °C and infinite dilution, of the sort that decides what wet etches, cleans and polishes dissolve and keep in solution. A complex here has one central atom, and is given in its lowest form found, with whatever number of bound waters that has. Ions and ligands are crossed to fill series, so many of these species would really precipitate, polymerise or react further, or form too slowly to be seen, and none of that is considered.", "series": ["Binding of C₃H₄N₂, to give M(II) with 1 × pyrazole, at a net charge of +2", "Binding of L, with a charge of 0, to give Pt(II) with 1 × L, at a net charge of +2", "Binding of C₃H₄N₂, to give Pt(II) with n × pyrazole, at a net charge of +2"], "method": {"solvent": "There are two models of the water, both inside a continuum. The fuller one gives each solute 12 explicit outer waters, beyond any that are bound to its centre. The other has no outer waters. The continuum has no hydrogen bonds, and hydrates small or highly charged ions too weakly, so without outer waters a reaction that neutralises charge is often too favourable by many powers of ten.", "structures": "The learned potential OrbMol-v2, with a cheap continuum and corrections from DFT, searched the number of bound waters, the donors, the protons' places, the shape and the conformation. The lowest forms were then relaxed in B3LYP-D4 by PySCF, in C-PCM water with SMD's radii, with def2-SVP on H to F, def2-TZVP on heavier atoms (less the main groups' f functions), and diffuse functions on N, chalcogens and halogens. They were ranked by their free energy in ωB97M-V, the main method, less 8 kJ/mol for each bound water, which is our estimate of its gain from outer waters. The lowest was given outer waters, as were any close second and any likely form with one or two more bound waters, which may last only among outer ones. The lowest of those was then taken, by that method and the potential's vibrations, or by DFT's own where those were in doubt. It's used in every method. The model with no outer waters uses the form from which that cluster was begun, which needn't be its own lowest. Except under its clusters, a species is described below as it is with no outer waters.", "outer_waters": "The learned potential searched about 250 arrangements of the outer waters on that form, and B3LYP-D4 relaxed the whole of the likeliest cluster in which the solute keeps its protons and ligands. Its vibrations are from one-sided differences of DFT's forces, less the potential's estimate of their anharmonic error. A solute X has the chemical potential of X(H₂O)₁₂, less that of (H₂O)₁₂ at a twelfth of the liquid's concentration. One minimum so stands for the liquid's many arrangements. Bound waters may come off as it relaxes, which leaves more than 12 outer ones, and those further ones are subtracted at water's own chemical potential. The solute's conformation isn't searched again among the waters, so it may keep an inner hydrogen bond that they would really open. A free ligand, or an ion with only water's ligands, usually has the mean of two or three independent searches. Any CCSD(T) value with outer waters is ωB97M-V's, plus what CCSD(T) changes in the reaction without them, in which each proton is for this counted as H₃O⁺ less H₂O. There is none if a species has another form among the waters.", "free_energies": "All methods share the terms for nuclear motion: a rigid rotor with B3LYP-D4's unscaled harmonic vibrations, from differences of its forces, with Grimme's free-rotor entropy for modes under about 100 cm⁻¹. Small imaginary wavenumbers, which waters' nearly free turns often give, count as real. The terms include the spin's multiplicity and the symmetry number, which for a complex and its clusters is that of its donors on the nearest ideal polyhedron, halved if it's chiral and its ligand isn't. A linear complex has the whole molecule's, if that is larger. Other forms, conformers and orbital degeneracy aren't counted. Solutes are at 1 mol/L, and water is the pure liquid.", "energies": "Final energies are single points by PySCF, in the def2-TZVPD basis with density fitting, in SMD's continuum of water at 25 °C, with SMD18's radii for Br and I and at least 2 Å for each metal. Elements past Kr have def2's scalar-relativistic core potentials, and there is no other relativity, no spin–orbit coupling and no counterpoise correction. The second continuum is C-PCM, with 1.2 times the van der Waals radii (1.32 Å for H, and at least 2.4 Å for metals) and no surface tensions. The values in a vacuum are on the same structures. There most ions with two or more negative charges don't bind their last electrons, which only the basis holds in. CCSD(T) is a composite estimate of its basis limit in a vacuum, with ωB97M-V's solvation energy added: Hartree–Fock in quadruple zeta, MP2's correlation extrapolated from triple and quadruple zeta (both by PySCF), and Psi4's DLPNO-CCSD(T) less its local MP2 in triple zeta, with its normal cut-offs, but for a tight one on pairs and looser ones on triples. The bases are jun-cc-pV(n+d)Z for H, B to F and Al to Cl, cc-pwCVnZ for the d block, and aug-cc-pwCVnZ less its highest diffuse shell for the heavier p block, with core potentials from Cu on. The d block's outer cores and the heavier p block's d shells are correlated, and other cores are frozen. On 14 small reactions of ours, the local approximation was 0.014 eV (0.6% of their mean size) from canonical CCSD(T) on average, and at most 0.04 eV (3%), and bound every complex a little too weakly.", "water": "With outer waters, a water molecule's chemical potential is the step from (H₂O)₁₂ to (H₂O)₁₃, by the means of about 16 searches of each. Without them, it's that of one molecule in the continuum, at 55.34 mol/L.", "properties": "Charges, spins and Wiberg's bond orders are of ωB97M-V's orbitals in SMD, in intrinsic atomic orbitals that are built on the free atoms' Hartree–Fock orbitals. The frontier levels are that calculation's too, where the lowest empty one is often a diffuse state, and the dipole is about the centre of mass.", "tests": "Of 464 species that were searched again with twice the starts, 13 came out over 14 kJ/mol lower with outer waters, which is 2.5 powers of ten in a constant, and 13 as much higher. The largest fall was 25 kJ/mol. Of 925 searches of outer waters on ions that had several, 1 ended over 25 kJ/mol above their middle one, or the lower of two. Such a stray is left out, but wouldn't be noticed in a complex with a ligand, which nearly always has only one. In 189 reactions with no outer waters, ωB97M-V/def2-QZVPPD was 2.9 kJ/mol from the main method on average (4.2% of their free energies' mean size). In 189 reactions with no outer waters, ωB97M-V by Psi4 was 0.9 kJ/mol from the main method on average (1.3% of their free energies' mean size).", "runs": "The runs below include those on rival forms, whose warnings needn't apply to the forms that are used."}, "results": [{"model": "with 12 outer waters", "equation": "[Pt(H₂O)₄]²⁺ + C₃H₄N₂ ⇌ [Pt(C₃H₄N₂)(H₂O)₃]²⁺ + H₂O", "known_error": "Against 553 binding constants that were measured, or follow from measured constants, ωB97M-V's values with 12 outer waters were 2.5 powers of ten off on average (50% of their mean size), with a mean error of +1.8. The other methods' average misses were: PBE0-D3(BJ) 3.3, r²SCAN-D4 2.9, CCSD(T) 2.5 (on 131). Between like-charged cases that differ only in the ion or the ligand, the 2741 changes were off by 67% of their measured mean size, and 92% of the 1754 of a power of ten or more had the right sign. Within one oxidation state, the 2708 changes were off by 67% of their measured mean size, and 92% of the 1736 of a power of ten or more had the right sign. The check of ωB97M-V, whose marks were 2 powers of ten, 50% and 85%, was missed. For the 270 with a ligand that we class, like this one, as binding by one donor, the mean error was +0.3, with a standard deviation of 1.9. For the 78 with this case's charges, the mean error was +2.4, with a standard deviation of 1.8. Too few have this ion or this ligand to give an error for those.", "scatter": "Independent searches of one solute's outer waters scatter by about 6 kJ/mol, which here is a standard deviation of about 1.3 in the value.", "log₁₀ K of binding": {"ωB97M-V": 11.5, "PBE0-D3(BJ)": 13.2, "r²SCAN-D4": 12.7, "CCSD(T)": 12.6}, "agreement": "The 4 methods agree in sign, and span 1.7, or 15% of ωB97M-V's value. They share the structures and the model of the water, whose errors aren't in that spread."}, {"model": "with no outer waters", "equation": "[Pt(H₂O)₄]²⁺ + C₃H₄N₂ ⇌ [Pt(C₃H₄N₂)(H₂O)₃]²⁺ + H₂O", "known_error": "Against 553 binding constants that were measured, or follow from measured constants, ωB97M-V's values with no outer waters were 9.3 powers of ten off on average (185% of their mean size), with a mean error of +9.3. The other methods' average misses were: PBE0-D3(BJ) 10.0, r²SCAN-D4 10.1, LC-ωPBE-D3(BJ) 10.4, CCSD(T) 9.1 (on 188). Between like-charged cases that differ only in the ion or the ligand, the 2741 changes were off by 121% of their measured mean size, and 93% of the 1754 of a power of ten or more had the right sign. Within one oxidation state, the 2708 changes were off by 120% of their measured mean size, and 93% of the 1736 of a power of ten or more had the right sign. The check of ωB97M-V, whose marks were 2 powers of ten, 50% and 85%, was missed. For the 270 with a ligand that we class, like this one, as binding by one donor, the mean error was +6.9, with a standard deviation of 5.1. For the 78 with this case's charges, the mean error was +4.3, with a standard deviation of 3.5. Too few have this ion or this ligand to give an error for those.", "log₁₀ K of binding": {"ωB97M-V": 12.4, "PBE0-D3(BJ)": 14.0, "r²SCAN-D4": 13.7, "LC-ωPBE-D3(BJ)": 14.0, "CCSD(T)": 13.5}, "agreement": "The 5 methods agree in sign, and span 1.6, or 13% of ωB97M-V's value. They share the structures and the model of the water, whose errors aren't in that spread.", "in_another_continuum": {"ωB97M-V in C-PCM": 15.1}}], "free_energy's_parts_kJ_per_mol": {"ωB97M-V energy in a vacuum": -201.3, "ωB97M-V SMD solvation": 116.8, "B3LYP-D4 nuclear motion, with spin and symmetry": 13.4, "total with no outer waters": -71.1, "ωB97M-V change to the model with outer waters": 5.3, "total with 12 outer waters": -65.7}, "species": [{"species": "[Pt(H₂O)₄]²⁺", "spin": "singlet", "spins_tried": ["singlet"], "coordination_number": 4, "shape": "square planar", "bonds_to_the_centre": [{"donor": "H₂O", "B3LYP-D4_lengths_Å": [2.039, 2.04, 2.04, 2.041], "ωB97M-V_bond_orders": [0.38, 0.38, 0.38, 0.38]}], "ωB97M-V_charges_e": {"Pt": 0.98, "H₂O, on average": 0.25}, "most_positive_proton": {"on": "O", "ωB97M-V_charge_e": 0.46, "B3LYP-D4_bond_length_Å": 0.976}, "ωB97M-V_levels_eV": {"highest filled": -10.311, "lowest empty": 0.051}, "ωB97M-V_dipole_D": 0.65, "ωB97M-V_SMD_solvation_energy_kJ_per_mol": -997.2, "CCSD_T1_diagnostic": 0.0139, "B3LYP-D4_zero_point_energy_kJ_per_mol": 272.6, "B3LYP-D4_symmetric_stretch_of_the_bonds_to_the_centre_cm⁻¹": 499, "symmetry_number": 8, "searched": {"relaxations by the learned potential": 264, "constitutions ranked by DFT": 3, "forms that DFT began to relax": 5}, "its_clusters_with_outer_waters": [{"hydrogen_bonds_given_to_the_outer_waters": 8, "hydrogen_bonds_taken_from_them": 1, "ωB97M-V_charge_on_them_e": 0.76, "B3LYP-D4_bonds_to_the_centre_Å": {"H₂O": [2.037, 2.038, 2.044, 2.045]}, "ωB97M-V_chemical_potential_less_that_with_no_outer_waters_kJ_per_mol": -75.3}, {"hydrogen_bonds_given_to_the_outer_waters": 8, "hydrogen_bonds_taken_from_them": 2, "ωB97M-V_charge_on_them_e": 0.74, "B3LYP-D4_bonds_to_the_centre_Å": {"H₂O": [2.038, 2.041, 2.043, 2.046]}, "ωB97M-V_chemical_potential_less_that_with_no_outer_waters_kJ_per_mol": -69.6}, {"hydrogen_bonds_given_to_the_outer_waters": 8, "hydrogen_bonds_taken_from_them": 2, "ωB97M-V_charge_on_them_e": 0.74, "B3LYP-D4_bonds_to_the_centre_Å": {"H₂O": [2.037, 2.042, 2.043, 2.05]}, "ωB97M-V_chemical_potential_less_that_with_no_outer_waters_kJ_per_mol": -62.2}]}, {"species": "C₃H₄N₂", "spin": "singlet", "the_ligands'_movable_protons_are_on": {"ring N": 1}, "most_positive_proton": {"on": "N", "ωB97M-V_charge_e": 0.366, "B3LYP-D4_bond_length_Å": 1.018}, "ωB97M-V_most_negative_donor's_charge_e": -0.34, "ωB97M-V_levels_eV": {"highest filled": -9.419, "lowest empty": 1.356}, "ωB97M-V_dipole_D": 3.29, "ωB97M-V_SMD_solvation_energy_kJ_per_mol": -28.4, "CCSD_T1_diagnostic": 0.012, "B3LYP-D4_zero_point_energy_kJ_per_mol": 186.8, "symmetry_number": 1, "searched": {"relaxations by the learned potential": 132, "constitutions ranked by DFT": 1, "forms that DFT began to relax": 1}, "its_clusters_with_outer_waters": [{"hydrogen_bonds_given_to_the_outer_waters": 1, "hydrogen_bonds_taken_from_them": 2, "ωB97M-V_charge_on_them_e": -0.06, "ωB97M-V_chemical_potential_less_that_with_no_outer_waters_kJ_per_mol": 16.0}, {"hydrogen_bonds_given_to_the_outer_waters": 1, "hydrogen_bonds_taken_from_them": 2, "ωB97M-V_charge_on_them_e": -0.07, "ωB97M-V_chemical_potential_less_that_with_no_outer_waters_kJ_per_mol": 16.1}, {"hydrogen_bonds_given_to_the_outer_waters": 1, "hydrogen_bonds_taken_from_them": 2, "ωB97M-V_charge_on_them_e": -0.06, "ωB97M-V_chemical_potential_less_that_with_no_outer_waters_kJ_per_mol": 13.5}]}, {"species": "[Pt(C₃H₄N₂)(H₂O)₃]²⁺", "spin": "singlet", "spins_tried": ["singlet"], "coordination_number": 4, "shape": "square planar", "opposite_each_other": ["H₂O and H₂O", "H₂O and ring N of C₃H₄N₂"], "bonds_to_the_centre": [{"donor": "ring N of C₃H₄N₂", "B3LYP-D4_lengths_Å": [1.989], "ωB97M-V_bond_orders": [0.52]}, {"donor": "H₂O", "B3LYP-D4_lengths_Å": [2.043, 2.043, 2.074], "ωB97M-V_bond_orders": [0.37, 0.37, 0.31]}], "ωB97M-V_charges_e": {"Pt": 0.93, "C₃H₄N₂": 0.34, "H₂O, on average": 0.24}, "the_ligands'_movable_protons_are_on": {"ring N": 1}, "most_positive_proton": {"on": "O", "ωB97M-V_charge_e": 0.461, "B3LYP-D4_bond_length_Å": 0.976}, "ωB97M-V_levels_eV": {"highest filled": -9.772, "lowest empty": 0.22}, "ωB97M-V_dipole_D": 7.11, "ωB97M-V_SMD_solvation_energy_kJ_per_mol": -878.0, "CCSD_T1_diagnostic": 0.0147, "B3LYP-D4_zero_point_energy_kJ_per_mol": 397.6, "symmetry_number": 2, "searched": {"relaxations by the learned potential": 352, "constitutions ranked by DFT": 8, "forms that DFT began to relax": 5}, "B3LYP-D4_harmonic_wavenumbers_cm⁻¹": "36 82 91 111 132 136 178 183 219 229 285 295 452 483 487 548 622 624 655 658 665 777 803 842 860 892 918 938 970 1060 1084 1143 1216 1299 1406 1454 1527 1567 1588 1594 1599 3271 3280 3289 3589 3682 3689 3698 3751 3754 3766", "B3LYP-D4_atoms_Å": "Pt 0.000 0.000 0.000; C 2.900 -0.509 2.886; C 3.207 0.814 2.586; C 2.297 1.188 1.587; N 1.491 0.151 1.307; N 1.869 -0.870 2.101; H 3.333 -1.214 3.593; H 3.987 1.427 3.028; H 2.181 2.131 1.059; O -1.559 -0.102 -1.365; O 0.423 -1.989 -0.207; O -0.388 1.994 0.212; H -2.350 -0.546 -1.006; H -0.369 -2.533 -0.381; H -1.057 2.313 -0.425; H 1.393 -1.770 2.050; H -1.328 -0.581 -2.183; H -0.728 2.220 1.099; H 1.040 -2.159 -0.943", "its_clusters_with_outer_waters": [{"hydrogen_bonds_given_to_the_outer_waters": 6, "hydrogen_bonds_taken_from_them": 1, "ωB97M-V_charge_on_them_e": 0.61, "B3LYP-D4_bonds_to_the_centre_Å": {"ring N of C₃H₄N₂": [1.997], "H₂O": [2.037, 2.038, 2.06]}, "ωB97M-V_chemical_potential_less_that_with_no_outer_waters_kJ_per_mol": -57.5}], "the_first_cluster's_B3LYP-D4_atoms_Å": "Pt 0.000 0.000 0.000; C 2.598 -1.225 2.960; C 2.263 -0.014 3.554; C 1.350 0.590 2.675; N 1.150 -0.213 1.619; N 1.911 -1.307 1.805; H 3.266 -2.027 3.268; H 2.630 0.383 4.497; H 0.833 1.543 2.743; O -1.175 0.268 -1.671; O 0.668 -1.821 -0.623; O -0.660 1.796 0.702; H -2.154 0.099 -1.502; H -0.080 -2.506 -0.647; H -0.327 2.564 0.139; H 1.899 -2.043 1.097; H -0.927 -0.271 -2.489; H -1.668 1.823 0.699; H 1.107 -1.800 -1.534; O -1.483 1.330 -5.243; H -1.139 1.768 -6.036; H -1.393 1.980 -4.504; O 1.734 -1.817 -3.008; H 2.425 -1.147 -3.121; H 0.946 -1.473 -3.499; O -5.674 -4.430 -1.155; H -5.994 -4.921 -1.928; H -6.452 -3.944 -0.838; O -3.726 -0.153 -1.243; H -3.767 -1.146 -1.341; H -4.263 0.206 -1.966; O -2.944 -2.372 -4.315; H -3.053 -3.048 -5.001; H -3.395 -1.554 -4.656; O -3.284 1.769 0.692; H -3.539 1.022 0.103; H -3.650 1.551 1.562; O -3.924 0.010 -5.158; H -4.478 0.455 -4.498; H -3.102 0.553 -5.211; O -1.226 -3.589 -0.557; H -0.973 -4.419 -0.988; H -2.082 -3.318 -0.984; O -1.319 2.766 -2.886; H -2.204 3.129 -2.725; H -1.303 1.910 -2.397; O -0.637 -0.935 -3.936; H -0.821 -0.168 -4.529; H -1.373 -1.573 -4.104; O 0.162 3.805 -0.790; H -0.276 3.565 -1.641; H 1.114 3.771 -0.973; O -3.541 -2.772 -1.687; H -4.319 -3.362 -1.536; H -3.400 -2.729 -2.665"}], "run_times": ["a search by a learned potential (OrbMol-v2, with a cheap continuum), with single points by B3LYP-D4 in C-PCM water in PySCF, 3 runs (3 to 13 atoms): 18 to 88 s each on 8 vCPUs (AMD EPYC, Intel Xeon).", "relaxation of the likeliest forms by B3LYP-D4 in C-PCM water, in PySCF, 3 runs (3 to 13 atoms): 17 to 214 s each on 4 vCPUs (AMD EPYC).", "a search by a learned potential (OrbMol-v2, with a cheap continuum), with single points and forces by B3LYP-D4 in C-PCM water in PySCF, 3 runs (13 to 19 atoms): 95 to 319 s each on 8 vCPUs (AMD EPYC).", "vibrations by B3LYP-D4 in C-PCM water, in PySCF, 4 runs (3 to 13 atoms): 5 to 333 s each on 4 vCPUs (AMD EPYC, Intel Xeon).", "def2-TZVPD single points in PySCF, in four functionals in SMD water, and in ωB97M-V also in C-PCM and a vacuum, 7 runs (3 to 19 atoms): 11 to 419 s each on 4 vCPUs (AMD EPYC, Intel Xeon).", "relaxation of the likeliest forms by B3LYP-D4 in C-PCM water, in PySCF, 2 runs (13 to 19 atoms): 69 to 271 s each on 8 vCPUs (AMD EPYC, Intel Xeon).", "a search of outer waters by a learned potential (OrbMol-v2, with a cheap continuum), 7 runs (45 to 55 atoms): 425 to 1,150 s each on 32 vCPUs (AMD EPYC, Intel Xeon).", "relaxation with outer waters by B3LYP-D4 in C-PCM water, in PySCF, 7 runs (45 to 55 atoms): 387 to 1,220 s each on 16 vCPUs (AMD EPYC, Intel Xeon).", "vibrations with outer waters by B3LYP-D4 in C-PCM water, in PySCF, 11 runs (45 to 55 atoms): 1,120 to 2,203 s each on 32 vCPUs (AMD EPYC, Intel Xeon).", "def2-TZVPD single points in PySCF, in three functionals in SMD water, 7 runs (45 to 55 atoms): 629 to 1,254 s each on 16 vCPUs (AMD EPYC, Intel Xeon).", "vibrations by B3LYP-D4 in C-PCM water, in PySCF (19 atoms): 288 s on 16 vCPUs (AMD EPYC)."]}